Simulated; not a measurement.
{"formula": "CaAgAs", "space_group": "P-62m", "property": "surface energy and work function", "of": {"face": "(1 1 -2 1)", "terminations": ["AgAs, with Ca at 0.48 Å beneath it as cut", "2 As, with 2 Ca at 0.24 Å beneath it as cut"]}, "method": {"name": "r²SCAN on a slab", "program": "dft", "known_error": "In our r²SCAN tests, work functions were 0.2 eV too low on average and up to 0.7 (37 faces of 16 crystals), and five elements' mean surface energies within 21% of measurement; compounds' are untested."}, "notes": ["The surface stress is rough: in our test on one face of a metal, it went from 0.8 to 1.9 N/m with the mesh and the thickness.", "The cut breaks 12.9 Ca–Ag (3.24 to 3.36 Å), 10.0 Ca–As (2.98 to 3.05 Å), 7.2 Ag–As (2.75 to 2.80 Å) and 2.9 Ag–Ag (3.12 Å) bonds per nm², for the two new faces together.", "The slab's two sides differ, so its energy and stress are their means, and any pair of numbers is in the order of the terminations.", "The slab is bare and stoichiometric. A learned potential (PET-OMat) chose its cut and starting positions, from which r²SCAN relaxed it, with its middle held. A reconstruction may have been missed, and no other thickness was tried."], "caution": "The crystal's structure or ground state is in some doubt; see the notes after the results.", "structure": {"cell": {"a": 7.205, "c": 4.28}, "sites": [["Ca", "3f", 0.413, 0, 0], ["Ag", "3g", 0.7498, 0, 0.5], ["As", "1a", 0, 0, 0], ["As", "2d", "1/3", "2/3", 0.5]], "relaxed_in": "r²SCAN", "starting_structure": "a measured one from the Crystallography Open Database", "slab": {"atoms": 36, "thickness_A": 11.0, "surface_cell": {"a": 8.38, "b": 8.38, "gamma": 96.2}}}, "values": {"mean_surface_energy_J_per_m2": 0.83, "work_function_eV": [3.69, 4.23], "mean_tensile_surface_stress_averaged_over_directions_N_per_m": 0.6, "outer_atoms_move_out_from_slab_middle_A": [{"As": -0.04, "Ag": -0.23}, {"As": 0.0}]}, "ground_state": {"method": "r²SCAN", "program": "dft", "energy_above_hull_meV_per_atom": 0, "magnetic_order": "none"}, "notes_on_the_results": {"notes": ["The slab has a gap of 0.17 eV, at whose middle the Fermi level is taken.", "The remaining notes are on the crystal's structure and ground state.", "The ground state's bands, in r²SCAN, touch or overlap only slightly, and that functional can close a real gap."]}, "run_times": {"this_property": ["The learned potential PET-OMat, first guess at the structure, which DFT may not use (9 atoms): 7 s on 4 vCPUs (AMD EPYC).", "The learned potential PET-OMat, screening and relaxations of candidate slabs, 3 runs (at most 128 atoms): from 45 s (1 face) to 2.2 min (11 faces) on 16 vCPUs (Intel Xeon), summing to 3.7 min.", "r²SCAN relaxation in a fixed cell, 5 runs (cell with vacuum): from 44 s (27 atoms, 45 k-points, 4 steps) to 2.0 min (54 atoms, 25 k-points, 4 steps) on 16 vCPUs (AMD EPYC), summing to 6.0 min.", "r²SCAN single point, 7 runs: from 59 s (18 atoms, 630 k-points) to 3.3 min (54 atoms, 56 k-points, cell with vacuum) on 16 vCPUs (AMD EPYC), summing to 11 min.", "r²SCAN single point, 3 runs (9 atoms): from 1.8 min (1,170 k-points) to 1.9 min (1,176 k-points) on 4 vCPUs (AMD EPYC), summing to 5.6 min.", "r²SCAN single point with band energies, 2 runs (cell with vacuum): 98 s (27 atoms, 104 k-points, bands at 26 k-points) and 1.8 min (36 atoms, 49 k-points, bands at 13 k-points) on 16 vCPUs (AMD EPYC).", "Together these used 6.8 vCPU-hours.", "These runs were for 5 cuts of its faces together."]}}